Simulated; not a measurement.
{"material": "amorphous Mo₆₂B₃₈", "nominal_atomic_percent": {"B": 38.0, "Mo": 62.0}, "how_its_cells_were_made": "The learned potential PET-MAD-S 1.6 cooled 6 melts of about 100 atoms (starting temperature 3500 to 3900 K) at 95 to 110 K/ps, with its pressure corrected to DFT's, to 45% of their starting temperature, and then to 300 K in a few ps. VASP, in r²SCAN at one k-point, without spin, then relaxed each glass's atoms and volume at 0 K. So fast a quench leaves more disorder than a real glass has, and the composition may really crystallise or unmix.", "cell": "Number 6 of 6. One cell's values scatter about the glass's.", "atoms_in_the_cell": {"B": 38, "Mo": 62}, "structure": {"method": "A learned potential's quench, relaxed in r²SCAN by VASP.", "cubic_cell_side_angstrom": 10.663, "positions_angstrom": {"B": [[5.57, 1.84, 9.15], [1.22, 2.2, 2.49], [5.01, 4.24, 2.08], [10.12, 9.11, 8.96], [10.17, 0.26, 6.11], [6.84, 6.34, 5.52], [2.7, 5.57, 7.1], [9.27, 1.91, 6.43], [3.29, 3.51, 9.37], [5.89, 3.61, 6.68], [3.91, 0.64, 3.81], [8.5, 6.82, 6.03], [5.78, 0.74, 1.33], [9.16, 6.8, 0.5], [9.32, 1.25, 10.44], [9.77, 7.38, 4.92], [9.09, 5.36, 1.69], [9.05, 3.33, 3.44], [5.9, 9.02, 9.29], [5.87, 9.54, 5.84], [3.12, 7.36, 4.24], [2.66, 9.58, 9.08], [1.19, 0.16, 5.51], [2.99, 1.71, 9.96], [5.77, 5.05, 0.67], [9.47, 10.12, 10.34], [3.53, 5.2, 8.65], [5.92, 8.1, 2.99], [0.79, 8.93, 2.39], [1.75, 4.04, 6.31], [0.31, 6.1, 4.39], [2.04, 2.41, 8.75], [6.85, 1.26, 4.28], [9.95, 4.92, 7.55], [2.86, 7.41, 6.29], [3.64, 7.43, 0.9], [7.05, 6.2, 8.68], [1.99, 7.04, 0.26]], "Mo": [[3.25, 0.74, 7.69], [3.47, 9.93, 5.51], [1.26, 4.49, 8.51], [9.79, 9.73, 3.97], [7.33, 2.29, 7.86], [8.0, 8.31, 9.81], [4.4, 0.05, 9.99], [6.92, 7.89, 7.27], [7.23, 0.14, 10.23], [7.25, 6.85, 1.69], [3.64, 3.41, 7.07], [9.65, 6.69, 8.73], [3.63, 8.93, 2.91], [0.07, 0.4, 1.45], [2.43, 7.2, 8.81], [1.21, 8.27, 4.68], [0.42, 4.4, 2.96], [7.69, 2.94, 5.13], [5.54, 8.97, 0.95], [8.37, 9.41, 1.72], [5.05, 7.61, 5.02], [2.45, 2.34, 4.68], [0.11, 8.31, 0.24], [1.74, 0.02, 3.39], [0.71, 6.52, 6.63], [7.2, 4.14, 2.31], [3.29, 5.25, 0.21], [0.83, 1.94, 7.01], [1.0, 0.44, 9.63], [8.08, 1.27, 2.52], [7.99, 5.05, 10.33], [7.81, 4.94, 7.08], [1.21, 9.48, 7.38], [9.28, 0.37, 8.21], [2.96, 3.87, 2.61], [5.22, 1.53, 5.72], [5.87, 10.2, 3.56], [4.74, 6.32, 2.49], [10.36, 1.68, 4.25], [10.34, 4.03, 5.59], [5.46, 4.59, 4.7], [7.86, 0.1, 5.73], [7.65, 8.24, 4.42], [6.1, 0.03, 7.8], [9.51, 8.7, 6.76], [5.35, 6.9, 9.93], [7.28, 2.51, 0.1], [1.91, 6.7, 2.43], [5.01, 5.93, 7.07], [4.26, 8.71, 7.75], [9.63, 3.06, 1.22], [3.17, 1.11, 1.65], [2.44, 9.23, 0.66], [1.54, 3.01, 0.32], [5.57, 4.2, 9.04], [4.65, 2.75, 0.38], [9.92, 7.23, 2.63], [0.3, 5.49, 0.3], [9.65, 3.17, 8.94], [8.47, 5.51, 4.14], [2.76, 5.36, 4.82], [5.33, 2.23, 3.07]]}}, "density": {"method": "The volume that VASP's r²SCAN gave after the learned potential's quench.", "known_error": "Against 31 measured amorphous metals it was 3% high on average, and its root-mean-square error in a change was 9%.", "g_per_cm3": 8.71}, "resistivity": {"method": "Calculated by the Kubo–Greenwood formula, in r²SCAN without spin, by our plane-wave PAW DFT code, at 500 eV on a shifted 3×3×3 mesh. The formula's delta function is broadened to a half-width of 0.1 eV at 1/e of its height. The conductivity is averaged over the axes. The structure is VASP's relaxed one, with no thermal motion, so the temperature enters only by the Fermi function. Spin–orbit coupling, localisation beyond the cell, and a real sample's impurities, voids and surfaces are left out.", "known_error": "It narrowly missed our bar on 93 measured amorphous metals with under 40% of Mn, Fe and Co. It was about 10% low on average, and the root-mean-square error of the logarithm was 26% (32% among films), against 53% for one constant. By a split made afterwards, the 71 that are based on transition metals give 21% against 28%, with 83% of clearly different pairs in the right order, where our bar is 85%. All ten that measure over 300 µΩ cm came out at 0.4 to 0.7 of that. Only one of the 93 held nitrogen, and none was a boride or phosphide of an early transition metal.", "at_300_k_microohm_cm": 140.0, "at_other_broadenings_microohm_cm": {"0.05 eV": 145.0, "0.2 eV": 144.0, "0.4 eV": 139.0}, "notes_on_the_results": {"cautions": ["Among the checked alloys that were calculated at 100 to 200 µΩ cm, one constant did as well as this method (22%), so a small difference from another such alloy may not be real."]}}, "density_of_states": {"method": "Our sums over the same levels, in r²SCAN without spin, by our plane-wave PAW DFT code, each broadened by exp(−x²/s²) with s = 0.15 eV, and counting both spins.", "known_error": "It wasn't checked against measurements. A measured Sommerfeld coefficient is larger than the bare one, by the electrons' coupling to vibrations and spins.", "at_the_fermi_level_per_ev_and_atom": 0.48}, "run_times": ["r²SCAN ground state and Kubo–Greenwood sums in our DFT code (100 atoms): 140 s on 16 vCPUs (AMD EPYC)."]}